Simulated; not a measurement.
{"material": "R-3m Y₂C(0001) on Fd-3m Bi₂Ir₂O₇(111)", "family": "joints between two conductors", "design": {"substrate": "Bi2Ir2O7", "film": "Y2C", "fit": 1}, "method": "One abrupt interface between two stoichiometric slabs in vacuum, at 0 K, with the film strained to the substrate. Indices are on the axes of each space group's standard setting. Each crystal was relaxed beforehand in r²SCAN+rVV10 in VASP. The learned potential PET-MAD ranked its faces and endings, and with D3 chose the arrangement, and but for magnetic metals and some other magnets set the film's thinning and inner displacements and each slab's far face, which DFT holds as they are. r²SCAN+rVV10 in our DFT code (PAW, 480 eV, dipole correction) relaxed up to 6 Å on each side of the interface, and the same atoms of each slab alone, for up to three pairs of endings. The values are those of the pair with the highest work of separation less the cost of its two cuts, which is the potential's less what the bare slabs gain in DFT.", "check_against_measurements": {"summary": "The works were compared with published values for 30 pairs. The 6 pairs of solid elements, whose values rest on estimated surface energies, were 0.27 J/m² off (root mean square), but the 24 of a metal on a carbide, nitride or boride, mostly measured as liquid drops and then raised by 28% (the median by which the solid metals' calculated surface energies exceed their liquids' measured surface tensions), were 1.3 J/m² too high on average, and their differences hardly beat predicting none (1.15 against 1.26 J/m²). The work functions of 41 faces, nearly all of elements, were 0.31 eV off, and 0.11 eV too low on average. Works between other compounds, and the distance, are unchecked. About a fifth of the library was added after this comparison: most of its magnets, ordered alloys and semimetals, every crystal of over 24 atoms, and those with Pr, Nd or a noble gas.", "properties": {"work of separation": {"bar": "missed, with an error in a change of 1.18 J/m², against a bar of 0.45 and 1.44 for predicting no change", "least_change_taken_as_resolved": "1.45 J/m²"}, "contact potential": {"bar": "missed, with an error in a change of 0.41 eV, against a bar of 0.30 and 0.82 for predicting no change", "least_change_taken_as_resolved": "0.45 eV"}}}, "warnings": ["Nothing tests how far the two crystals would react in time, or whether this interface could be grown. Other faces, endings or oxygen contents can give very different values."], "caution": "Some of these results are doubtful; see the notes after them.", "substrate": {"formula": "Bi2Ir2O7", "space_group": "Fd-3m", "lattice_lengths_A": [10.308, 10.308, 10.308], "face": "(111)", "cells_in_the_ending": 1, "outer_planes_before_relaxing": "O₄, Bi₃Ir at 1.0 Å, O₄ at 1.9 Å", "on_the_relaxed_bare_face": "each element's outermost atom lies at a depth of 0.0 Å for O, 0.9 Å for Bi and 0.9 Å for Ir", "bare_work_function_eV": 5.78}, "film": {"formula": "Y2C", "space_group": "R-3m", "lattice_lengths_A": [3.61, 3.61, 18.305], "face": "(0001)", "cells_in_the_ending": 1, "outer_planes_before_relaxing": "Y, C at 1.3 Å, Y at 2.7 Å", "on_the_relaxed_bare_face": "each element's outermost atom lies at a depth of 0.0 Å for Y and 1.2 Å for C", "note": "The lattice lengths are the unstrained crystal's, and the bare levels the strained film's.", "bare_work_function_eV": 3.96}, "fit": "4 cells of Y₂C(0001) on 1 of Bi₂Ir₂O₇(111), with [11-20] along [10-1], in 46.0 Å² and 68 atoms; the film is strained by +0.9% and +0.9% in the plane and −0.4% along its normal", "values": {"work_of_separation_J_per_m2": 5.03, "shortest_distance_across_A": 2.25, "contact_potential_eV": -1.82}, "standard_errors": {}, "definitions": {"work_of_separation_J_per_m2": "The energy to part the interface into two relaxed slabs, with the film still strained.", "shortest_distance_across_A": "The shortest distance between an atom of the substrate and one of the film.", "contact_potential_eV": "The film's work function less the substrate's, on the bare faces that join."}, "search": ["the learned potential PET-MAD, with D3's dispersion, relaxed 32 placings of 2 pairs of endings, and has a work of separation of 5.11 J/m² for this one", "Bi₂Ir₂O₇ ends, before relaxing and in one cell of its face, in O₄, Bi₃Ir at 1.0 Å, O₄ at 1.9 Å", "Y₂C ends, before relaxing and in one cell of its face, in Y, C at 1.3 Å, Y at 2.7 Å"], "other_endings": ["in the same DFT with Bi₂Ir₂O₇ ending in O₃, BiIr₃ at 0.5 Å, O₃ at 1.0 Å, O₄ at 2.5 Å, which ranks 0.93 J/m² behind: contact potential +0.08 eV and work of separation 4.10 J/m², with a bare work function of 3.88 eV for Bi₂Ir₂O₇ and Y–O nearest across (its joined cell's furthest atom, of O, moved 0.59 Å)"], "bonding": "shortest distance across 2.25 Å (Y–O, the film's atom first); contacts within 1.17 times their covalent radii and 0.7 Å of both atoms' shortest: Y–O 26.1 per nm² at 2.25–2.69 Å", "structure": {"cell_A": [[7.289, 0.0, 0.0], [-3.644, 6.312, 0.0], [0.0, 0.0, 34.56]], "symbols": "O O O Bi Ir Ir Ir O O O O O O O Bi Bi Bi Ir O O O O O O O Bi Ir Ir Ir O O O O O O O Bi Bi Bi Ir O O O O Y C Y Y C Y Y C Y Y C Y Y C Y Y C Y Y C Y Y C Y", "substrate_atoms": 44, "positions_from_the_learned_potential_A": [[-0.0, 2.51, 6.8], [-1.47, 5.06, 6.78], [1.47, 5.06, 6.79], [7.25, 0.0, 6.98], [1.76, 3.19, 7.3], [-1.76, 3.2, 7.3], [-0.01, 6.25, 7.3], [3.64, 3.91, 7.68], [5.2, 1.21, 7.68], [2.09, 1.21, 7.7], [1.53, 3.33, 9.22], [0.0, 5.97, 9.22], [-1.53, 3.33, 9.22], [7.28, 0.0, 9.08], [5.5, 1.04, 10.18], [1.78, 1.03, 10.17], [3.64, 4.25, 10.18], [-0.0, 4.21, 10.17], [3.64, 2.11, 10.81], [-1.51, 5.08, 11.18], [-0.0, 2.46, 11.18], [1.51, 5.08, 11.18], [3.64, 4.54, 12.64], [5.76, 0.88, 12.64], [1.53, 0.88, 12.65], [3.64, 2.1, 13.04], [-1.85, 5.28, 13.15], [1.85, 5.28, 13.15], [0.0, 2.07, 13.15], [-0.0, 5.97, 13.7], [1.53, 3.33, 13.7], [-1.53, 3.33, 13.71], [-2.16, 5.46, 15.25], [-0.0, 1.71, 15.25], [2.16, 5.46, 15.25], [3.64, 2.11, 15.53], [1.73, 3.21, 15.91], [-1.74, 3.21, 15.91], [-0.0, 6.21, 15.91], [7.29, 0.0, 16.38], [-0.01, 4.22, 17.81], [5.66, 0.94, 17.56], [3.64, 4.44, 17.57], [1.62, 0.95, 17.57], [-1.83, 5.26, 27.78], [3.64, 4.21, 26.51], [7.28, 0.0, 25.13], [3.64, 4.21, 21.54], [7.28, 0.01, 20.38], [-1.86, 5.28, 18.8], [1.82, 5.26, 27.78], [-0.01, 4.21, 26.51], [3.64, 0.0, 25.13], [-0.01, 4.21, 21.49], [3.63, 0.06, 20.28], [1.84, 5.28, 18.81], [-0.01, 2.1, 27.78], [5.46, 1.05, 26.51], [5.46, 3.16, 25.13], [5.45, 1.06, 21.54], [5.41, 3.14, 20.28], [-0.01, 2.08, 18.81], [3.64, 2.1, 27.78], [1.81, 1.05, 26.51], [1.82, 3.16, 25.13], [1.82, 1.06, 21.54], [1.86, 3.14, 20.28], [3.63, 2.11, 18.84]], "relaxed_positions_A": [[-0.0, 2.51, 6.8], [-1.47, 5.06, 6.78], [1.47, 5.06, 6.79], [7.25, 0.0, 6.98], [1.76, 3.19, 7.3], [-1.76, 3.2, 7.3], [-0.01, 6.25, 7.3], [3.64, 3.91, 7.68], [5.2, 1.21, 7.68], [2.09, 1.21, 7.7], [1.53, 3.33, 9.22], [0.0, 5.97, 9.22], [-1.53, 3.33, 9.22], [7.28, 0.0, 9.08], [5.5, 1.04, 10.18], [1.78, 1.03, 10.17], [3.64, 4.25, 10.18], [-0.0, 4.21, 10.17], [3.64, 2.11, 10.81], [-1.51, 5.08, 11.18], [-0.0, 2.46, 11.18], [1.51, 5.08, 11.18], [3.65, 4.59, 12.62], [5.79, 0.87, 12.62], [1.51, 0.88, 12.63], [3.64, 2.11, 13.16], [-1.86, 5.29, 13.15], [1.86, 5.29, 13.15], [0.0, 2.06, 13.15], [0.0, 5.98, 13.68], [1.53, 3.33, 13.68], [-1.54, 3.33, 13.68], [-2.2, 5.5, 15.21], [0.01, 1.67, 15.21], [2.18, 5.47, 15.21], [3.54, 2.05, 15.4], [1.64, 3.26, 15.89], [-1.55, 3.32, 15.88], [-0.0, 6.12, 15.89], [7.28, 0.0, 16.4], [-0.01, 4.21, 18.14], [5.72, 0.92, 17.68], [3.65, 4.5, 17.68], [1.57, 0.91, 17.65], [-1.86, 5.29, 27.72], [3.61, 4.24, 26.44], [7.26, 0.03, 25.06], [3.65, 4.2, 21.57], [7.3, 0.01, 20.49], [-1.85, 5.29, 18.85], [1.79, 5.29, 27.72], [-0.04, 4.24, 26.44], [3.61, 0.03, 25.06], [0.0, 4.22, 21.47], [3.65, 0.09, 20.37], [1.85, 5.28, 18.85], [-0.03, 2.13, 27.72], [5.43, 1.08, 26.44], [5.44, 3.18, 25.06], [5.46, 1.07, 21.57], [5.4, 3.13, 20.37], [0.01, 2.08, 18.85], [3.61, 2.13, 27.72], [1.79, 1.08, 26.44], [1.79, 3.18, 25.06], [1.84, 1.07, 21.57], [1.89, 3.13, 20.37], [3.67, 2.12, 18.83]], "largest_force_eV_per_A": 0.097}, "notes_on_the_results": {"warnings": ["The joined cell has rearranged, moving an atom of O in Bi₂Ir₂O₇ by 1.3 Å, and another search could end elsewhere.", "The crystals have begun to react or mix, and the values include that. These atoms have lost at least half of their shortest bonds to their own crystal, and are bonded to the other: 1 O of Bi₂Ir₂O₇ (from Bi to Y)."]}, "run_times": ["structure search with the learned potential PET-MAD and D3 (68 atoms): 230 s on 16 vCPUs (AMD EPYC).", "r²SCAN+rVV10 relaxation of a slab in our DFT code (68 atoms): 1,547 s on 16 vCPUs (Intel Xeon).", "r²SCAN+rVV10 single point of a slab in our DFT code, 4 runs (44 to 68 atoms): 45 to 212 s each on 16 vCPUs (AMD EPYC, Intel Xeon).", "r²SCAN+rVV10 relaxation of a slab in our DFT code, 3 runs (44 to 68 atoms): 88 to 519 s each on 16 vCPUs (Intel Xeon).", "r²SCAN+rVV10 relaxation of a slab in our DFT code (24 atoms): 214 s on 16 vCPUs (Intel Xeon).", "r²SCAN+rVV10 single point of a slab in our DFT code (24 atoms): 35 s on 16 vCPUs (AMD EPYC)."]}